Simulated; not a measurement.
{"formula": "GaPSe2S2", "space_group": "C2", "property": "Bader charges", "method": {"name": "r²SCAN+rVV10, with Bader's analysis of the density", "program": "our DFT code", "known_error": "In our tests on over 100 crystals, our DFT code's and VASP's mean charges of an element differed by 0.01 e in the median, and by about 0.3 e at most, in perchlorates, where our DFT code's match a calculation with all the electrons."}, "notes": ["A Bader charge is not an oxidation state: in a salt it's usually smaller, and in an alloy it also counts how the atoms share the space.", "Our own script averages the atoms' charges, and gives any maximum of the density on a bond between two like atoms of a non-metal or metalloid to those atoms.", "The remaining notes are on the crystal's structure and ground state.", "The gap in r²SCAN+rVV10 is typically 20 to 30% too narrow, by our tests."], "structure": {"cell": {"a": 7.932, "b": 9.078, "c": 5.547, "beta": 133.96}, "sites": [["Ga", "2a", 0, 0, 0], ["P", "2b", 0, 0.2433, 0.5], ["Se", "4c", 0.2234, 0.3724, 0.474], ["S", "4c", 0.2223, 0.1263, 0.9402]], "relaxed_in": "r²SCAN+rVV10", "starting_structure": "a calculated one from the Open Quantum Materials Database"}, "values": {"mean_charges_e": {"Ga": 1.17, "P": 1.02, "Se": -0.38, "S": -0.71}, "mean_basin_volumes_Å3": {"Ga": 13.6, "P": 12.6, "Se": 30.9, "S": 27.9}}, "ground_state": {"method": "r²SCAN+rVV10", "program": "our DFT code", "energy_above_hull_meV_per_atom": 2, "magnetic_order": "none"}, "run_times": {"this_property": ["Our DFT code, r²SCAN+rVV10 single point with Bader charges (6 atoms, 256 k-points): 33 s on 4 vCPUs (AMD EPYC)."]}}